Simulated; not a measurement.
{"formula": "TiFeIrAl", "space_group": "F-43m", "property": "point defect", "of": {"defect": "C on Al's site"}, "method": {"name": "r²SCAN supercell at one k-point, searched from several starting structures in PBEsol, corrected for its size, and set against HSE06's band edges", "program": "VASP 6.6.1, with our DFT code for the band edges and the permittivity, and pydefect 0.10.1 for the correction"}, "notes": ["Charges from +1 to −1 were calculated, in a supercell of 64 atoms whose images lie 10.3 Å apart. There, at one mean-value k-point, away from Γ, VASP relaxed ten defect structures with PBEsol, and then, with r²SCAN, the best at each charge that the defect held. A relaxation stops, often at its first step in the second functional, once it is predicted to gain under 4 meV more in the first or 8 meV in the second, and that gain is counted. One that runs out of steps may have up to 50 meV left. The size correction (after Kumagai and Oba) uses a static permittivity of 45.", "The remaining notes are on the crystal's structure and ground state.", "In an intermetallic compound, boride, carbide or silicide of a transition metal, the gap in r²SCAN can be too wide as well as too narrow."], "caution": "Some of these results are doubtful; see the notes after them.", "values": {"host_band_gap_eV": 1.62, "stable_charges": [1, 0], "transition_levels": [{"charges": "+1/0", "above_valence_band_eV": 0.32, "below_conduction_band_eV": 1.3}], "formation_energy_with_fermi_level_at_valence_band_top_eV": {"+1": 5.0, "0": 5.32}, "formation_energy_with_fermi_level_in_mid_gap_eV": 5.32, "growth_for_these_energies": {"favours_the_defect": "most", "chemical_potentials_from_elements_at_0_K_eV": {"C": -0.88, "Al": -0.92}, "in_equilibrium_with": ["elemental Fe", "solid Ir₂TiAl from OQMD", "solid TiC from the Materials Project"]}, "unpaired_electrons": {"+1": 0, "0": 1}, "capture_of_a_carrier": {"charge_before": 1, "captures": "electron", "zero_phonon_line_eV": 1.3, "relaxation_energy_eV": 0.16, "mean_phonon_energy_meV": 23, "huang_rhys_factor": null, "classical_barrier_to_nonradiative_capture_eV": 2.02, "emission_peak_if_radiative_eV": 1.14, "emission_width_at_300_K_eV": 0.22}}, "structure": {"cell": {"a": 5.946}, "sites": [["Ti", "4a", 0, 0, 0], ["Fe", "4c", 0.25, 0.25, 0.25], ["Ir", "4d", 0.75, 0.75, 0.75], ["Al", "4b", 0.5, 0.5, 0.5]], "relaxed_in": "r²SCAN", "starting_structure": "a calculated one from the Open Quantum Materials Database"}, "ground_state": {"method": "r²SCAN", "program": "our DFT code", "energy_above_hull_meV_per_atom": 0, "magnetic_order": "none"}, "notes_on_the_results": {"notes": ["Aligned by the mean electrostatic potential, HSE06's valence-band top lies 0.45 eV below r²SCAN's, and its conduction-band bottom 0.57 eV above r²SCAN's, whose gap is 0.59 eV with the supercell's settings. These values leave out spin–orbit coupling, which narrows the ground state's gap by 0.02 eV. Unless it is said below, a deep level stays put while those edges move, so its depth changes by that edge's shift.", "At a charge of +1, it has 2 Fe at 1.91 Å, 2 Ir at 2.14 Å and 5 Ti at 2.22 to 3.12 Å, where Al had 4 Fe at 2.57 Å, 4 Ir at 2.57 Å and 6 Ti at 2.97 Å (of which 1 Ti is now 3.88 Å away, 2 Fe are now 3.25 Å away and 2 Ir are now 3.24 Å away), and lies 1.0 Å off the site. At a charge of 0, with one unpaired electron and 58% of the atoms' spin on five Fe, it has 2 Fe at 1.88 to 1.91 Å, 2 Ir at 2.15 Å and 5 Ti at 2.18 to 3.13 Å, where Al had 4 Fe at 2.57 Å, 4 Ir at 2.57 Å and 6 Ti at 2.97 Å (of which 1 Ti is now 3.91 Å away, 2 Fe are now 3.26 Å away and 2 Ir are now 3.26 Å away), and lies 1.0 Å off the site.", "At a charge of +1 the defect can capture an electron from the conduction-band bottom, which frees 1.30 eV. The atoms then move, by 6.4 amu^½ Å in mass-weighted distance, and give 0.16 eV to phonons, so the emission peaks at 1.14 eV. By the forces that set off that motion, the phonons' mean energy is 23 meV, and so the Huang–Rhys factor is 6.9. That makes the band 0.14 eV wide at half its height in the cold, and 0.22 eV at 300 K. The two states' parabolas cross 2.0 eV up, which is the classical barrier to capture without light. Any error in HSE06's gap passes into these energies. Stiff modes rule the phonons' mean energy, and far softer ones the atoms' motion, so that Huang–Rhys factor can't be trusted. In our tests in GaN, this method's emission peaks were 0.15 to 0.9 eV too low.", "At a charge of −1 the extra electrons spread widely from each of the search's usual starting structures that settled in PBEsol, whose conduction band lies too low. So three distorted starting structures were relaxed again at a k-point where that band lies 0.21 eV higher. None gave a settled structure with those electrons localised in the gap. A DX centre isn't ruled out.", "The level (+1/0) lies inside r²SCAN's own valence band, and would leave the gap if it moved with that edge to HSE06's. Only the nearest neighbours are listed, so longer bonds may be left out. HSE06 may make the gap of a non-magnetic compound of Fe far too wide, as it does pyrite's by over 1 eV, so levels may lie nearer one edge or both than is given. The edges' error also passes into the formation energies of charged states, and of those with a shallow or localised carrier."], "on_the_method": {"known_error": "Twenty donors' levels were 0.15 eV from measured ones on average, but the seven deeper than 0.1 eV were 0.4 off and the worst 1.4; formation energies were 0.5 eV off for Schottky and Frenkel pairs, nearly all in halides, and a like calculation of neutral oxygen vacancies was 0.8 eV off."}}, "run_times": {"this_property": ["Our DFT code, r²SCAN single point (4 atoms, 6×6×6 k-mesh): 3 s on 4 vCPUs (AMD EPYC).", "Our DFT code, HSE06 single point with band energies (4 atoms, 7×7×7 k-mesh, bands at 1 k-point): 18 s on 16 vCPUs (Intel Xeon).", "Our DFT code, r²SCAN single point with band energies (4 atoms, 7×7×7 k-mesh, bands at 4 k-points): 3 s on 4 vCPUs (AMD EPYC).", "Our DFT code, r²SCAN DFPT Γ-point phonons, permittivity and Born charges with their ground state (4 atoms, 9×9×9 k-mesh, 14×14×14 k-mesh for the density and further k-points of its own for the field's response): 46 s on 4 vCPUs (AMD EPYC).", "pydefect, finite-size charge corrections, 8 runs: 1 to 3 s each on 4 vCPUs (AMD EPYC), summing to 17 s.", "Its runs, timed or not, include those on the perfect crystal, and any on an element, but not those behind its hull of competing phases."]}}